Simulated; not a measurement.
{"formula": "Au", "space_group": "Fm-3m", "property": "the elastic constants, and the bulk, shear and Young's moduli", "method": {"name": "small strains, starting from the crystal as relaxed in r²SCAN+D3", "program": "our DFT code", "run_in": "r²SCAN+D3", "as_run": ["Our DFT code strained the relaxed crystal, in r²SCAN+D3."], "in_general": "The cell is strained slightly along each independent direction, its atoms are relaxed, and the elastic constants are read from the stresses, in the ground state's own method and magnetic order. The moduli are Hill's means for a dense polycrystal at 0 K. They say how a perfect crystal gives at first, and nothing of when it yields or breaks. Our DFT code, VASP or ABINIT gives the forces and stresses, and our own scripts fit the constants to them. Outside our DFT code they also relax the atoms, and they correct VASP's stress for its cutoff."}, "notes": ["Our DFT code strained the relaxed crystal, in r²SCAN+D3."], "values": {"bulk_modulus_in_GPa": 166, "shear_modulus_in_GPa": 22, "Young's_modulus_in_GPa": 62}, "structure": {"cell": {"a": 4.099}, "sites": [["Au", "4a", 0, 0, 0]], "relaxed_in": "r²SCAN+D3", "starting_structure": "a measured one from the Crystallography Open Database"}, "notes_on_the_results": {"notes": ["Elastic constants in GPa (atoms relaxed under strains of about 2%): C₁₁ = 182, C₁₂ = 158, C₄₄ = 31.6.", "A polycrystal, by Hill's mean: bulk modulus 166 GPa, shear modulus 21.7 GPa, Young's modulus 62.2 GPa, Poisson's ratio 0.44."]}, "run_times": {"this_calculation": ["Our DFT code, r²SCAN+D3 relaxation in a fixed cell for the elastic constants, 2 runs (1 atom, 28×28×28 k-mesh, 1 step): 14 to 16 s each on 16 vCPUs (AMD EPYC)."]}}